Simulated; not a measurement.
{"series": "Reduction of Mo(VI) with n × fluoride, at a net charge of −1, to Mo(V), with a proton for each electron", "what_changes": "the number of ligands, n", "about": "These values are gathered from the members' own records, and the series may have further members that aren't given here. A pair of members is compared in the methods that have both. The methods disagree on it if two put it in opposite orders, each by more than any stated margin, and it's otherwise too close to tell if one is within that margin. Signs are counted likewise. A percentage is null where the mean size is within the margin. Agreement between methods doesn't show that they're right.", "quantities": [{"quantity": "standard potential against the hydrogen electrode, in V, with 12 outer waters", "methods_and_checks": ["Single points in def2-TZVPD and SMD water, with any CCSD(T) in a local approximation (DLPNO) and near its basis limit, on B3LYP-D4's structures and vibrations of the lowest forms that a learned potential proposed, at 25 °C. Any CCSD(T) has ωB97M-V's outer waters. All methods share their arrangements, which scatter by about 6 kJ/mol a solute, so small differences between members may be chance. Against 76 potentials that were measured, or follow from measured constants, ωB97M-V's values with 12 outer waters were 0.20 V off on average (34% of their mean size), with a mean error of +0.12. The other methods' average misses were: PBE0-D3(BJ) 0.19, r²SCAN-D4 0.31, CCSD(T) 0.08 (on 12). Between like-charged cases that differ only in the ion or the ligand, the 104 changes were off by 35% of their measured mean size, and 96% of the 83 of 0.2 V or more had the right sign. Within one oxidation state, the 46 changes were off by 14% of their measured mean size, and 100% of the 35 of 0.2 V or more had the right sign. The check of ωB97M-V, whose marks were 0.3 V, 50% and 85%, was passed."], "members": [{"member": "n = 1", "note": "[MoO₃F(H₂O)₂]⁻ + H⁺ + e⁻ ⇌ [MoOF(OH)₃(H₂O)]⁻.", "ωB97M-V": 0.26, "PBE0-D3(BJ)": 0.08, "r²SCAN-D4": -0.27}, {"member": "n = 2", "note": "[MoO₂F₂(OH)(H₂O)]⁻ + H⁺ + e⁻ ⇌ [MoOF₂(OH)₂]⁻ + H₂O.", "ωB97M-V": 0.37, "PBE0-D3(BJ)": 0.38, "r²SCAN-D4": -0.07}, {"member": "n = 3", "note": "[MoO₂F₃(H₂O)]⁻ + H⁺ + e⁻ ⇌ [MoOF₃(OH)(H₂O)]⁻.", "ωB97M-V": 0.34, "PBE0-D3(BJ)": 0.22, "r²SCAN-D4": -0.17}], "agreement": {"margin": 0.05, "all methods": {"on_each_member's_sign": {"agree": 0, "disagree": 3}, "on_each_pair's_order": {"agree": 2, "disagree": 0, "too_close_to_tell": 1}}, "PBE0-D3(BJ) against ωB97M-V": {"on_each_member's_sign": {"agree": 3, "disagree": 0}, "on_each_pair's_order": {"agree": 2, "disagree": 0, "too_close_to_tell": 1}, "mean_difference": -0.0967, "mean_absolute_difference_as_percent_of_the_mean_size": 32.0, "mean_absolute_difference_in_changes_between_members_as_percent_of_their_mean_size": 172.7}, "r²SCAN-D4 against ωB97M-V": {"on_each_member's_sign": {"agree": 0, "disagree": 3}, "on_each_pair's_order": {"agree": 2, "disagree": 0, "too_close_to_tell": 1}, "mean_difference": -0.493, "mean_absolute_difference_as_percent_of_the_mean_size": 152.6, "mean_absolute_difference_in_changes_between_members_as_percent_of_their_mean_size": 81.8}}}, {"quantity": "standard potential against the hydrogen electrode, in V, with no outer waters", "methods_and_checks": ["Single points in def2-TZVPD and SMD water, with any CCSD(T) in a local approximation (DLPNO) and near its basis limit, on B3LYP-D4's structures and vibrations of the lowest forms that a learned potential proposed, at 25 °C. Each species' form was chosen by ωB97M-V, allowing for outer waters, and so needn't be its lowest without them, or in another method. Against 76 potentials that were measured, or follow from measured constants, ωB97M-V's values with no outer waters were 0.47 V off on average (83% of their mean size), with a mean error of +0.43. The other methods' average misses were: PBE0-D3(BJ) 0.36, r²SCAN-D4 0.27, LC-ωPBE-D3(BJ) 0.44, CCSD(T) 0.29 (on 12). Between like-charged cases that differ only in the ion or the ligand, the 104 changes were off by 29% of their measured mean size, and 99% of the 83 of 0.2 V or more had the right sign. Within one oxidation state, the 46 changes were off by 18% of their measured mean size, and 100% of the 35 of 0.2 V or more had the right sign. The check of ωB97M-V, whose marks were 0.3 V, 50% and 85%, was missed."], "members": [{"member": "n = 1", "note": "[MoO₃F(H₂O)]⁻ + H₂O + H⁺ + e⁻ ⇌ [MoOF(OH)₃(H₂O)]⁻.", "ωB97M-V": 0.1, "PBE0-D3(BJ)": -0.11, "r²SCAN-D4": -0.39, "LC-ωPBE-D3(BJ)": 0.16}, {"member": "n = 2", "note": "[MoO₂F₂(OH)]⁻ + H⁺ + e⁻ ⇌ [MoOF₂(OH)₂]⁻.", "ωB97M-V": 0.35, "PBE0-D3(BJ)": 0.21, "r²SCAN-D4": -0.15, "LC-ωPBE-D3(BJ)": 0.42}, {"member": "n = 3", "note": "[MoO₂F₃(H₂O)]⁻ + H⁺ + e⁻ ⇌ [MoOF₃(OH)(H₂O)]⁻.", "ωB97M-V": 0.35, "PBE0-D3(BJ)": 0.21, "r²SCAN-D4": -0.17, "LC-ωPBE-D3(BJ)": 0.43}, {"member": "n = 4", "note": "[MoOF₄(OH)]⁻ + H⁺ + e⁻ ⇌ [MoOF₄(H₂O)]⁻.", "ωB97M-V": 0.99, "PBE0-D3(BJ)": 0.8, "r²SCAN-D4": 0.33, "LC-ωPBE-D3(BJ)": 1.06}, {"member": "n = 5", "note": "[MoOF₅]⁻ + H⁺ + e⁻ ⇌ [MoF₅(OH)]⁻.", "ωB97M-V": 0.28, "PBE0-D3(BJ)": 0.15, "r²SCAN-D4": -0.25, "LC-ωPBE-D3(BJ)": 0.35}], "agreement": {"margin": 0.05, "all methods": {"on_each_member's_sign": {"agree": 1, "disagree": 4}, "on_each_pair's_order": {"agree": 9, "disagree": 0, "too_close_to_tell": 1}}, "PBE0-D3(BJ) against ωB97M-V": {"on_each_member's_sign": {"agree": 4, "disagree": 1}, "on_each_pair's_order": {"agree": 9, "disagree": 0, "too_close_to_tell": 1}, "mean_difference": -0.162, "mean_absolute_difference_as_percent_of_the_mean_size": 39.1, "mean_absolute_difference_in_changes_between_members_as_percent_of_their_mean_size": 11.4}, "r²SCAN-D4 against ωB97M-V": {"on_each_member's_sign": {"agree": 1, "disagree": 4}, "on_each_pair's_order": {"agree": 9, "disagree": 0, "too_close_to_tell": 1}, "mean_difference": -0.54, "mean_absolute_difference_as_percent_of_the_mean_size": 130.4, "mean_absolute_difference_in_changes_between_members_as_percent_of_their_mean_size": 20.0}, "LC-ωPBE-D3(BJ) against ωB97M-V": {"on_each_member's_sign": {"agree": 5, "disagree": 0}, "on_each_pair's_order": {"agree": 9, "disagree": 0, "too_close_to_tell": 1}, "mean_difference": 0.07, "mean_absolute_difference_as_percent_of_the_mean_size": 16.9, "mean_absolute_difference_in_changes_between_members_as_percent_of_their_mean_size": 2.2}}}]}